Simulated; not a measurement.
{"formula": "Zr6CrIn2", "space_group": "P-62m", "property": "orbital make-up of the electronic states", "method": {"name": "r²SCAN, with Löwdin's projections of the states", "program": "our DFT code", "known_error": "In our tests on 61 crystals, our DFT code and VASP agreed within 0.05 eV on a centre and 1 point on a share nine times in ten, but another choice of orbitals often changes a share by 10 to 60% of itself, and typically moves a centre by 0.1 eV, or by 0.3 for an early metal's d and 0.7 for a metal's p."}, "notes": ["Our DFT code projects the states on free atoms' orbitals, made orthogonal by Löwdin's method, and our own script averages over energy, so counts and shares are approximate.", "A shell's centre is the mean energy of the middle 80% of its filled states, over all its element's atoms, and its marks are the means around their 10% and 90% points. Its count includes its share of the bonds, so a formally empty shell has one too.", "Energies are from the Fermi level, and states are counted down to −17 eV. A shell may have gaps between its marks, so its centre is a mean and needn't be a level. Weight in a distant band can pull a mark far out, and the centre too.", "Densities of states are of both spins, and are converged to about 5%, except beside narrow peaks and in dips. Those at the Fermi level are averaged over about 0.1 eV, so beside a steep edge they take in its tail.", "The rest of the states lies in shells that aren't named, such as most elements' outer s, or in no orbital, as between the atoms. Most metals' empty p shells aren't projected on, so their neighbours' counts and shares take in part of that weight.", "These states are calculated without spin–orbit coupling, which would split In 5p.", "The remaining notes are on the crystal's structure and ground state.", "r²SCAN puts the magnetic metals Cr, Fe and Co too low in energy beside many of their compounds, so one that has been made can seem unstable, most of all where that element is among its competing phases.", "r²SCAN can give a metal moments that are too large, or that the real one lacks, and can choose the wrong order."], "values": {"filled_shells": {"Zr 4d": {"electrons_per_atom": 3.0, "centre_eV": -1.31, "lower_mark_eV": -3.3, "upper_mark_eV": -0.3}, "Cr 3d": {"electrons_per_atom": 5.0, "centre_eV": -1.98, "lower_mark_eV": -2.7, "upper_mark_eV": -0.7}, "In 5s": {"electrons_per_atom": 1.2, "centre_eV": -5.78, "lower_mark_eV": -7.1, "upper_mark_eV": -2.7}, "In 5p": {"electrons_per_atom": 2.5, "centre_eV": -1.97, "lower_mark_eV": -4.3, "upper_mark_eV": -0.5}}, "states_at_the_fermi_level_per_eV_per_atom": 0.84, "mean_states_per_eV_per_atom_in_ranges_from_the_fermi_level": {"−1.5 to 0 eV": 1.19, "−0.3 to 0 eV": 0.99, "0 to 0.3 eV": 0.73, "0 to 1.5 eV": 0.83}, "shares_at_the_fermi_level_percent": {"Zr 4d": 73, "In 5p": 9, "Cr 3d": 4, "In 5s": 1, "the rest": 13}, "states_at_the_fermi_level_per_eV_per_atom_of_its_element": {"Zr 4d": 0.92, "Cr 3d": 0.31, "In 5s": 0.02, "In 5p": 0.34}}, "structure": {"cell": {"a": 8.167, "c": 3.475}, "sites": [["Zr", "3f", 0.3798, 0, 0], ["Zr", "3g", 0.7442, 0, 0.5], ["Cr", "1a", 0, 0, 0], ["In", "2d", "1/3", "2/3", 0.5]], "relaxed_in": "r²SCAN", "starting_structure": "a calculated one from the Alexandria database"}, "ground_state": {"method": "r²SCAN", "program": "our DFT code", "energy_above_hull_meV_per_atom": 84, "magnetic_order": "antiferromagnetic"}, "notes_on_the_results": {"notes": ["Within 1.5 eV of the Fermi level the density of states, per eV and atom and averaged over about 0.1 eV, is highest (1.71) at −0.85 eV. It stays above half of that from −1.63 to −0.03 eV, which reaches beyond those 1.5 eV. Within 1.5 eV of the Fermi level it is lowest (0.53) at +0.45 eV."]}, "run_times": {"this_property": ["Our DFT code, r²SCAN single point with density of states (18 atoms, 6×6×6 k-mesh, 11×11×11 k-mesh for the density of states, spin-polarised): 7.2 min on 16 vCPUs (Intel Xeon)."]}}